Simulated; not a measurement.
{"step": "CH4* → CH3* + H*", "covered_by": "CH3*, 8 in the cell, or 7.8 a nm²", "face": "Ir(111)", "about": "Part of a network of reactions for the thermal atomic layer deposition of Ir on itself. The slab was cut from the crystal at rev-vdW-DF2's lattice (a = 3.859 Å), and is 11.1 Å thick, with its lowest 67% of atoms held. In rev-vdW-DF2's tests of this slab with Cl, CO and an adatom, a finer k-mesh than the energies' moved an energy of adsorption by up to 0.02 eV (1.0%), a wider cell (where the site was the same) by 0.05 eV (2.3%), and more held layers by 0.06 eV (2.9%), where the percentages are of those energies' mean size.", "method": "Plane-wave PAW DFT in our DFT code. rev-vdW-DF2 made the structures and vibrations, from starts that learned potentials proposed, and r²SCAN+rVV10, optB88-vdW and RPBE are single points on those structures. optB88-vdW is close kin to rev-vdW-DF2, so their agreement shows little. RPBE has no dispersion, so it binds large fragments too weakly, to the slab and to each other. A star marks what is adsorbed. Energies are electronic, with no zero-point energy unless they say so. PET-MAD ran with D3 dispersion. The slab is Ir96, with its lowest 64 atoms held, in a cell of 1.03 nm² by 30 Å, with a dipole correction. Its k-mesh is 2×2 shifted for structures and 3×3 shifted for energies, which are extrapolated from a Gaussian smearing of 0.2 eV. Each energy had a search for lower electronic states. rev-vdW-DF2's also tested for a magnet, and the other methods have spin only where it found one. In a bond or a structure the slab's atoms are marked (s) and the layer's (l), and z is from the slab's highest atom under the layer alone. Atoms count as bonded within 1.22 times the sum of their covalent radii plus 0.1 Å, and hollows of different stacking aren't told apart. Wavenumbers are with the slab held still, so by the reduced mass the stretch of a bond to one of its atoms is too low, by up to about half where that atom is much the lighter. The layer is held still too, so the stretch of a heavy atom's bond to one of its light atoms can be several times too low. The layer's copies are spectators, and whatever the equation names is added to them. Every structure has that same count, which stay whole on the slab but are arranged anew, and its energy is taken against the layer alone, as its own search arranged it, which needn't be the lowest way. What is added can squeeze the spectators into the rest of a small cell, which can cost more than on a wide face at this coverage. Only a metal atom that is added, bare or in a complex, may bond to spectators, and not if one of its ligands is their like. Any other bond to one counts as another species, and so as another step. Whether such a layer would form, or last at a process's temperature, isn't tested here. Each reactant and product is at its lowest found, in a cell of its own with the whole layer.", "the_layer_alone_in_rev-vdW-DF2": {"copies_by_their_bonds": {"C to 1 Ir": 8}}, "search": "The learned potential PET-MAD began 18 scans and 40 guesses with the bonds half made, tried tops in 112 further arrangements of the spectators, and refined the lowest. DFT tried 3 of its lowest paths, and a lower one may exist. Moves between sites, of the spectators too, are taken to be faster than the step.", "known_errors": ["Against 15 barriers of small molecules on Ru, Rh, Ir and NiAl, derived from measurements (three are those of functionals that match molecular beams, one of them RPBE), the mean absolute error was 0.41 eV (46% of the mean size) in rev-vdW-DF2, 0.50 (55%) in r²SCAN+rVV10, 0.35 (39%) in optB88-vdW and 0.16 (18%) in RPBE. On average rev-vdW-DF2 put the 7 from the gas 0.56 eV (77%) too low, the 5 splittings on the surface 0.29 eV (31%) too low and the 3 recombinations 0.28 eV (22%) too high. In rev-vdW-DF2, 29 differences between them of over 0.2 eV (0.87 on average) were 58% off, and 86% had the right sign. So rev-vdW-DF2 missed our pass mark (0.2 eV and 25%, with differences under 50% off and 85% right in sign). RPBE met it. Trends between faces are barely tested. No measured case had a halogen, a precursor or a large ligand, or was on Mo or a silicide.", "That check is of clean faces. Among spectators only two values were checked, water's binding among O on Ru and CO's barrier to burning among O on Rh (with 0.44 of a layer, against the measured 0.5), and the mean absolute error was 0.18 eV (20% of the mean size) in rev-vdW-DF2, 0.33 (37%) in r²SCAN+rVV10, 0.18 (21%) in optB88-vdW and 0.27 (30%) in RPBE. These are too few for a pass.", "A lower arrangement may exist. A fragment that is no step's reactant has seldom had such a start.", "Of 161 random states and tops on covered faces, a search twice as long from another seed found one lower by over 0.1 eV for 29 (18%), by 1.12 eV at most, and only a higher one for 25. It found one for 1 of the 2 that had none.", "In 14 random cases with no spin in the narrower cells, VASP's r²SCAN+rVV10 gave the saddles' heights over their two ends within 0.008 eV of this program's on average (1.0% of their mean size), and 0.04 eV at worst."], "outcome": "The top is a saddle that was converged on DFT's forces, with a negative curvature along its mode. DFT relaxations from its two sides gave the structures before and after it. Those could stop at 0.05 eV/Å, so either may be a shelf and no true minimum.", "top_above_the_reactants_eV": {"covered": {"rev-vdW-DF2": 1.79, "r²SCAN+rVV10": 1.58, "optB88-vdW": 1.99, "RPBE": 2.68, "range": "1.10 eV, 55% of their mean size (0.41 eV without RPBE)"}, "clean": {"rev-vdW-DF2": 0.58, "r²SCAN+rVV10": 0.5, "optB88-vdW": 0.69, "RPBE": 0.91}}, "top_above_the_free_molecule_eV": {"covered": {"rev-vdW-DF2": 1.67, "r²SCAN+rVV10": 1.45, "optB88-vdW": 1.83, "RPBE": 2.72, "range": "1.27 eV, 66% of their mean size (0.38 eV without RPBE)", "signs": "agree"}, "clean": {"rev-vdW-DF2": 0.45, "r²SCAN+rVV10": 0.31, "optB88-vdW": 0.51, "RPBE": 1.0}}, "top_above_the_products_eV": {"covered": {"rev-vdW-DF2": 0.68, "r²SCAN+rVV10": 0.7, "optB88-vdW": 0.71, "RPBE": 0.57, "range": "0.14 eV, 21% of their mean size (0.03 eV without RPBE)"}, "clean": {"rev-vdW-DF2": 0.71, "r²SCAN+rVV10": 0.75, "optB88-vdW": 0.77, "RPBE": 0.69}}, "reaction_energy_eV": {"covered": {"rev-vdW-DF2": 1.11, "r²SCAN+rVV10": 0.88, "optB88-vdW": 1.28, "RPBE": 2.11, "range": "1.23 eV, 91% of their mean size (0.40 eV without RPBE)", "signs": "agree"}, "clean": {"rev-vdW-DF2": -0.13, "r²SCAN+rVV10": -0.25, "optB88-vdW": -0.08, "RPBE": 0.22}}, "rise_of_the_top_from_the_clean_face_eV": {"rev-vdW-DF2": 1.23, "r²SCAN+rVV10": 1.14, "optB88-vdW": 1.31, "RPBE": 1.72, "range": "0.58 eV, 43% of their mean size (0.17 eV without RPBE)", "signs": "agree"}, "rates": {"about": "By transition-state theory, at kT/h over the highest in free energy of the top and the two sides, with no tunnelling, diffusion or count of equivalent paths. Where two fragments meet, a constant is per site, and is to be multiplied by both coverages. The adsorbate's atoms vibrate harmonically on a rigid slab, with imaginary modes and those under 50 cm⁻¹ raised to that, which understates the entropy of what is loosely bound. They leave out the layer's own vibrations and the entropy of its arrangements.", "°C": [200, 300, 400], "forward": {"rev-vdW-DF2_zero_point_change_to_the_top_eV": -0.05, "rev-vdW-DF2_prefactor_over_the_top_at_300_°C_per_s": "3.4e+09", "log10_rate_constant_per_s": {"rev-vdW-DF2": [-8.9, -5.8, -3.6], "r²SCAN+rVV10": [-6.7, -3.9, -2.0], "optB88-vdW": [-11.0, -7.5, -5.0], "RPBE": [-18.4, -13.6, -10.2], "range": [11.7, 9.7, 8.2], "range_without_RPBE": [4.3, 3.6, 3.0]}}, "backward": {"rev-vdW-DF2_zero_point_change_to_the_top_eV": -0.05, "rev-vdW-DF2_prefactor_over_the_top_at_300_°C_per_s": "1.4e+13", "log10_rate_constant_per_s": {"rev-vdW-DF2": [6.4, 7.7, 8.5], "r²SCAN+rVV10": [6.2, 7.4, 8.3], "optB88-vdW": [6.0, 7.3, 8.2], "RPBE": [7.5, 8.6, 9.3], "range": [1.5, 1.3, 1.1], "range_without_RPBE": [0.4, 0.4, 0.3]}}, "from_the_gas": {"about": "Of an ideal gas that is trapped at every collision, and then either leaves or takes this step, on 15 sites a nm². It assumes a free way to where the path begins, which may be a ready hole in the layer, so the real chance may be orders of magnitude lower.", "collisions_per_site_and_s_at_10_Pa": [20000.0, 18000.0, 17000.0], "log10_chance_per_collision_if_the_way_in_is_free": {"rev-vdW-DF2": [-20.6, -17.4, -15.2], "r²SCAN+rVV10": [-18.2, -15.5, -13.5], "optB88-vdW": [-22.2, -18.8, -16.4], "RPBE": [-31.7, -26.6, -23.0], "range": [13.5, 11.1, 9.5], "range_without_RPBE": [4.0, 3.3, 2.9]}}}, "in_rev-vdW-DF2": {"apart": {"CH4*": "it lies clear of the slab", "CH3*": "C to 1 Ir", "H*": "H to 1 Ir"}, "along_the_path": {"before": {"eV_against_the_top_on_the_structures_mesh": -1.36, "parting_C1–H5_Å": 1.09, "bonded": "it lies clear of the slab"}, "top": {"eV_against_the_top_on_the_structures_mesh": 0.0, "parting_C1–H5_Å": 1.52, "bonded": "C to 1 Ir; H to 1 Ir"}, "after": {"eV_against_the_top_on_the_structures_mesh": -0.5, "parting_C1–H5_Å": 2.39, "bonded": "C to 1 Ir; H to 3 Ir"}}, "at_the_top": {"bonds_to_the_slab_Å": {"C1–Ir(s)": [2.24], "H5–Ir(s)": [1.63]}, "own_bonds_Å": {"C1–H2": 1.09, "C1–H3": 1.09, "C1–H4": 1.1}, "bader_charge_e": 0.05, "bader_charges_e": {"C1": -0.14, "H2": 0.03, "H3": 0.03, "H4": 0.03, "H5": 0.1}, "work_function_eV": {"the_layer_alone": 4.86, "with_it": 4.58}, "wavenumbers_cm-1": "864i 250 282 331 432 438 793 865 1205 1408 1424 2029 2950 3062 3120", "to_the_nearest_spectators_Å": ["H3–H(l) 1.87", "H2–H(l) 1.88", "H3–H(l) 2.05"], "structure_Å": "C1 0.00 0.00 2.26; H2 -0.60 0.89 2.44; H3 -0.60 -0.90 2.41; H4 0.84 -0.02 2.97; H5 1.22 0.07 1.36; Ir(s) 0.27 0.00 0.03; H(l) 0.79 -2.14 2.56; H(l) 0.82 2.12 2.55; H(l) -2.64 -0.88 2.54"}}, "run_times": ["a search for a fragment's layers with the learned potential PET-MAD (152 atoms): 4,405 s on 16 vCPUs (AMD EPYC).", "anneals by molecular dynamics, and relaxations with a learned potential, and not DFT (128 atoms): 128 s on one shared H100.", "relaxations with a learned potential, and not DFT (128 atoms): 1 s on one shared H100.", "rev-vdW-DF2 relaxation of a slab in our DFT code, 4 runs (128 atoms): 72 to 165 s each on 16 vCPUs (AMD EPYC).", "rev-vdW-DF2 single point on a slab in our DFT code, with a search for lower electronic states, 4 runs (128 to 133 atoms): 64 to 1,421 s each on 16 vCPUs (AMD EPYC, Intel Xeon).", "a search for a fragment's poses with the learned potential PET-MAD (101 atoms): 83 s on 16 vCPUs (AMD EPYC).", "a search for a step's saddles with the learned potential PET-MAD, 2 runs (101 to 133 atoms): 995 to 3,841 s each on 16 vCPUs (AMD EPYC, Intel Xeon).", "a search for a fragment's poses among spectators with the learned potential PET-MAD (133 atoms): 396 s on 16 vCPUs (Intel Xeon).", "rev-vdW-DF2 search for a saddle and its ends in our DFT code, with the learned potential PET-MAD choosing the steps (133 atoms): 1,647 s on 16 vCPUs (Intel Xeon).", "r²SCAN+rVV10 single point on a slab in our DFT code, with a search for lower electronic states, 2 runs (128 to 133 atoms): 324 to 1,272 s each on 16 vCPUs (AMD EPYC, Intel Xeon).", "optB88-vdW single point on a slab in our DFT code, with a search for lower electronic states, 2 runs (128 to 133 atoms): 101 to 177 s each on 16 vCPUs (AMD EPYC, Intel Xeon).", "RPBE single point on a slab in our DFT code, with a search for lower electronic states, 2 runs (128 to 133 atoms): 74 to 85 s each on 16 vCPUs (AMD EPYC, Intel Xeon).", "rev-vdW-DF2 force constants of an adsorbate by finite differences in our DFT code (133 atoms): 1,355 s on 16 vCPUs (AMD EPYC)."]}